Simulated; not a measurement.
{"formula": "LaCo2GeSi", "space_group": "I4mm", "property": "relaxed structure and formation energy", "method": {"name": "r²SCAN", "program": "dft", "known_error": "On magnetic metals in our tests, it missed measured formation enthalpies by 0.08 eV per atom and volumes by 2% on average. Its competing phases and elements may have used any of our builds. Put on one zero, their energies agreed within 0.13 meV per atom in nine of ten, but about one magnetic run in fifty ended in another state."}, "notes": ["A learned potential took the relaxation's first steps, and DFT finished it. No distortion of lower symmetry was looked for, except any that an order of spins or orbitals brings, so the crystal may be unstable against one.", "The hull is built from a list of measured and predicted phases of these elements, in the same method. Most of those were relaxed by a learned potential and then loosely by DFT, which in a few left the potential's cell as it was.", "In our tests the cohesive energies of 22 transition metals missed by 0.4 eV per atom on average, and a compound carries its elements' errors in proportion.", "The states at the Fermi level are averaged over about 0.1 eV.", "Our list of phases has no other structure of this formula, so none was compared.", "r²SCAN puts the magnetic metals Cr, Fe and Co too low in energy beside many of their compounds, so one that has been made can seem unstable, most of all where that element is among its competing phases. In our tests, the formation energies of CoSb, Co₂P, Zr₂Co, HfCo₂, FeGe, FeSi and Cr₃Si lay about 0.1 to 0.2 eV per atom above measured ones, but those of Pt's alloys with Cr or Fe (CrPt₃, FePt, FePt₃ and Fe₃Pt) lay about as far below.", "r²SCAN can give a metal moments that are too large, or that the real one lacks, and can choose the wrong order."], "caution": "Some of these results are doubtful; see the notes after them.", "values": {"formation_energy_eV_per_atom": -0.594, "energy_above_hull_meV_per_atom": 1, "cohesive_energy_eV_per_atom": 4.98, "band_gap_eV": 0.0, "states_at_fermi_level_per_eV_per_atom": 0.59, "unenhanced_sommerfeld_coefficient_mJ_per_K2_per_mol_of_atoms": 1.4, "density_g_per_cm3": 7.08, "volume_Å3_per_atom": 16.76, "magnetic_order": "antiferromagnetic", "kind_of_order_is_decided_in_this_method": true, "net_moment_μB_per_formula_unit": 0.0, "dimensions_of_bonding": 3, "is_polar": true, "nearest_neighbours_Å": {"Co–Si": 2.28, "Co–Ge": 2.36, "La–Ge": 3.2}, "neighbours": {"La": "4 Ge at 3.20 Å, 8 Co (4 at 3.20 and 4 at 3.29 Å) and 4 Si at 3.22 Å [1 more Si at 3.62 Å]", "Co": "2 Si at 2.28 Å, 2 Ge at 2.36 Å, 4 Co at 2.88 Å and 4 La (2 at 3.20 and 2 at 3.29 Å)", "Ge": "4 Co at 2.36 Å, 1 Si at 2.84 Å and 4 La at 3.20 Å [1 more La at 3.66 Å]", "Si": "4 Co at 2.28 Å, 1 Ge at 2.84 Å and 4 La at 3.22 Å [1 more La at 3.62 Å]"}, "lowest_mixture_of_other_formulas": [{"formula": "LaCo2Ge2", "space_group": "I4/mmm", "share_of_atoms": 0.5, "formation_energy_eV_per_atom": -0.537, "structure_is_from": "the Materials Project"}, {"formula": "LaCo2Si2", "space_group": "I4/mmm", "share_of_atoms": 0.5, "formation_energy_eV_per_atom": -0.653, "structure_is_from": "the Materials Project"}], "energy_above_that_mixture_meV_per_atom": 1}, "structure": {"cell": {"a": 4.069, "c": 10.12}, "sites": [["La", "2a", 0, 0, 0], ["Co", "4b", 0, 0.5, 0.2443], ["Ge", "2a", 0, 0, 0.362], ["Si", "2a", 0, 0, 0.6424]], "relaxed_in": "r²SCAN", "before_relaxation": {"source": "a calculated one from the Open Quantum Materials Database", "space_group": "I4mm", "cell": {"a": 4.042, "c": 10.189}, "sites": [["La", "2a", 0, 0, 0], ["Co", "4b", 0, 0.5, 0.2441], ["Ge", "2a", 0, 0, 0.3659], ["Si", "2a", 0, 0, 0.6396]]}}, "notes_on_the_results": {"notes": ["The formation energy is relative to double hcp La, ferromagnetic fcc Co (lower in r²SCAN than its usual form), diamond Ge and diamond Si.", "The relaxed crystal is itself among the listed phases, one from OQMD.", "In its magnetic order, a distortion strains the crystal by up to 1.2%, which is averaged out in the structure that is given."]}, "run_times": {"relaxation_and_ground_state": ["The learned potential PET-OMat, first guess at the structure, which DFT may not use (5 atoms): 9 s on 4 vCPUs (AMD EPYC).", "r²SCAN single point, 13 runs: from 8 s (5 atoms, 128 k-points, spin-polarised) to 23 s (10 atoms, 216 k-points, spin-polarised, light settings) on 4 vCPUs (AMD EPYC), summing to 3.3 min.", "r²SCAN single point, 5 runs (spin-polarised): from 16 s to 28 s (both of those: 20 atoms, 128 k-points, light settings) on 16 vCPUs, summing to 1.8 min.", "r²SCAN relaxation (5 atoms, 512 k-points, spin-polarised, 7 steps): 32 s on 4 vCPUs (AMD EPYC).", "r²SCAN relaxation, 2 runs (10 atoms, 240 k-points, spin-polarised, 6 steps): 21 to 24 s each on 16 vCPUs (AMD EPYC).", "r²SCAN single point with band energies (10 atoms, 576 k-points, bands at 254 k-points, spin-polarised): 37 s on 16 vCPUs (AMD EPYC).", "Together these used 67 vCPU-minutes."]}}